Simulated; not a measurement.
{"formula": "Li2SrCdCl6", "space_group": "C2/c", "property": "Bader charges", "method": {"name": "r²SCAN+rVV10, with Bader's analysis of the density", "program": "our DFT code", "known_error": "In our tests on over 100 crystals, our DFT code's and VASP's mean charges of an element differed by 0.01 e in the median, and by about 0.3 e at most, in perchlorates, where our DFT code's match a calculation with all the electrons."}, "notes": ["Sites are numbered by element in the order of the structure's list, and are given only where an element's atoms differ by 0.05 e or more.", "A Bader charge is not an oxidation state: in a salt it's usually smaller, and in an alloy it also counts how the atoms share the space.", "Our own script averages the atoms' charges, and gives any maximum of the density on a bond between two like atoms of a non-metal or metalloid to those atoms.", "The remaining notes are on the crystal's structure and ground state.", "The gap of a halide in r²SCAN+rVV10 is typically 25 to 35% too narrow, by our tests."], "structure": {"cell": {"a": 12.127, "b": 11.896, "c": 7.016, "beta": 100.7}, "sites": [["Li", "8f", 0.1774, 0.0813, 0.2998], ["Sr", "4e", 0, 0.4002, 0.25], ["Cd", "4e", 0, 0.7877, 0.25], ["Cl", "8f", 0.1223, 0.2342, 0.0898], ["Cl", "8f", 0.1201, 0.4026, 0.6447], ["Cl", "8f", 0.1395, 0.084, 0.6193]], "relaxed_in": "r²SCAN+rVV10", "starting_structure": "a calculated one from the Alexandria database"}, "values": {"mean_charges_e": {"Li": 0.9, "Sr": 1.63, "Cd": 1.24, "Cl": -0.78}, "charges_of_unlike_sites_e": {"Cl1": -0.75, "Cl2": -0.8, "Cl3": -0.78}, "mean_basin_volumes_Å3": {"Li": 3.7, "Sr": 18.7, "Cd": 16.4, "Cl": 34.2}}, "ground_state": {"method": "r²SCAN+rVV10", "program": "our DFT code", "energy_above_hull_meV_per_atom": 63, "magnetic_order": "none"}, "run_times": {"this_property": ["Our DFT code, r²SCAN+rVV10 single point with Bader charges (20 atoms, 90 k-points): 16 s on 16 vCPUs (Intel Xeon)."]}}